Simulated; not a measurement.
{"formula": "TiRh4Zn2Si", "space_group": "P4/mmm", "property": "relaxed structure and formation energy", "method": {"name": "r²SCAN", "program": "dft", "known_error": "On alloys and other crystals with few anions or none in our tests, it missed measured formation enthalpies by 0.05 eV per atom and volumes by 1.5% on average. Its competing phases and elements may have used one too. Put on one zero, their energies agreed within 0.13 meV per atom in nine of ten, but about one magnetic run in fifty ended in another state."}, "notes": ["A learned potential took the relaxation's first steps, and DFT finished it. No distortion of lower symmetry was looked for, except any that an order of spins or orbitals brings, so the crystal may be unstable against one.", "The hull is built from a list of measured and predicted phases of these elements, in the same method. Most of those were relaxed by a learned potential and then loosely by DFT, which in a few left the potential's cell as it was.", "In our tests the cohesive energies of 22 transition metals missed by 0.4 eV per atom on average, and a compound carries its elements' errors in proportion.", "The states at the Fermi level are averaged over about 0.1 eV.", "A label such as Zn1 counts that element's sites, in the structure's order.", "Our list of phases has no other structure of this formula, so none was compared."], "values": {"formation_energy_eV_per_atom": -0.804, "energy_above_hull_meV_per_atom": 0, "cohesive_energy_eV_per_atom": 5.06, "band_gap_eV": 0.0, "states_at_fermi_level_per_eV_per_atom": 0.23, "unenhanced_sommerfeld_coefficient_mJ_per_K2_per_mol_of_atoms": 0.55, "density_g_per_cm3": 9.66, "volume_Å3_per_atom": 13.29, "magnetic_order": "none", "dimensions_of_bonding": 3, "is_polar": false, "nearest_neighbours_Å": {"Rh–Si": 2.54, "Rh–Zn": 2.54, "Ti–Rh": 2.63}, "neighbours": {"Ti": "8 Rh at 2.63 Å and 6 Zn (4 at 2.95 and 2 at 3.05 Å)", "Rh": "4 Zn (2 at 2.54 and 2 at 2.63 Å), 2 Si at 2.54 Å, 2 Ti at 2.63 Å and 5 Rh (1 at 2.90 and 4 at 2.95 Å)", "Zn1": "8 Rh at 2.54 Å, 4 Si at 2.95 Å and 2 Ti at 3.05 Å", "Zn2": "8 Rh at 2.63 Å, 4 Ti at 2.95 Å and 2 Si at 3.05 Å", "Si": "8 Rh at 2.54 Å and 6 Zn (4 at 2.95 and 2 at 3.05 Å)"}, "lowest_mixture_of_other_formulas": [{"formula": "Rh3Zn2Si", "space_group": "Cmmm", "share_of_atoms": 0.429, "formation_energy_eV_per_atom": -0.696, "structure_is_from": "Alexandria"}, {"formula": "TiRh2Zn", "space_group": "Fm-3m", "share_of_atoms": 0.429, "formation_energy_eV_per_atom": -0.856, "structure_is_from": "the Materials Project"}, {"formula": "Rh3Si2", "space_group": "P-3m1", "share_of_atoms": 0.089, "formation_energy_eV_per_atom": -0.858, "structure_is_from": "the Materials Project"}, {"formula": "TiRhSi", "space_group": "Pnma", "share_of_atoms": 0.054, "formation_energy_eV_per_atom": -1.026, "structure_is_from": "the Materials Project"}], "energy_above_that_mixture_meV_per_atom": -8}, "structure": {"cell": {"a": 4.176, "c": 6.096}, "sites": [["Ti", "1a", 0, 0, 0], ["Rh", "4i", 0, 0.5, 0.2621], ["Zn", "1b", 0, 0, 0.5], ["Zn", "1c", 0.5, 0.5, 0], ["Si", "1d", 0.5, 0.5, 0.5]], "relaxed_in": "r²SCAN", "before_relaxation": {"source": "a calculated one from the Open Quantum Materials Database", "space_group": "P4/mmm", "cell": {"a": 4.212, "c": 6.157}, "sites": [["Ti", "1a", 0, 0, 0], ["Rh", "4i", 0, 0.5, 0.2614], ["Zn", "1b", 0, 0, 0.5], ["Zn", "1c", 0.5, 0.5, 0], ["Si", "1d", 0.5, 0.5, 0.5]]}}, "notes_on_the_results": {"notes": ["The formation energy is relative to ω-Ti (lower in r²SCAN than its usual form), fcc Rh, hcp Zn and diamond Si.", "No lower state came from starting with parallel spins.", "Its electrons could fill whole bands, but these overlap the next by at least 0.86 eV."]}, "run_times": {"relaxation_and_ground_state": ["The learned potential PET-MAD, first guess at the structure, which DFT may not use (8 atoms): 9 s on 4 vCPUs (Intel Xeon).", "r²SCAN single point, 5 runs (8 atoms): from 8 s (96 k-points, spin-polarised) to 16 s (810 k-points) on 4 vCPUs (AMD EPYC), summing to 56 s.", "r²SCAN relaxation (8 atoms, 384 k-points, 5 steps): 17 s on 4 vCPUs (AMD EPYC).", "r²SCAN relaxation (8 atoms, 810 k-points, 4 steps): 9 s on 16 vCPUs (AMD EPYC).", "r²SCAN single point with band energies (8 atoms, 392 k-points, bands at 207 k-points): 25 s on 4 vCPUs (AMD EPYC).", "Together these used 9.5 vCPU-minutes."]}}